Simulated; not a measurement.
{"formula": "GeIrS4", "space_group": "C2/m", "property": "Mössbauer parameters", "of": {"nucleus": "193Ir"}, "method": {"name": "r²SCAN+rVV10", "program": "dft", "known_error": "These runs use's own PAW data, which differ from the ground state's."}, "notes": ["Spin–orbit coupling is left out, which can move the gradients at and beside Ir. In our tests it moved some heavy elements' by next to nothing, and Bi's in Bi₂Se₃ by over half."], "structure": {"cell": {"a": 10.895, "b": 3.5, "c": 6.034, "beta": 99.09}, "sites": [["Ge", "2a", 0, 0, 0], ["Ir", "2d", 0, 0.5, 0.5], ["S", "4i", 0.1161, 0, 0.3694], ["S", "4i", 0.3788, 0, 0.1446]], "relaxed_in": "r²SCAN+rVV10", "starting_structure": "a calculated one from the Alexandria database"}, "values": {"sites": {"Ir": {"isomer_shift_mm_per_s": -0.26, "quadrupole_splitting_mm_per_s": -1.84, "Vzz_1e21_V_per_m2": -11.1, "asymmetry": 0.67, "Vzz_axis": "at 14° to its shortest bond (to S)"}}}, "ground_state": {"method": "r²SCAN+rVV10", "program": "dft", "energy_above_hull_meV_per_atom": 90, "magnetic_order": "none"}, "notes_on_the_results": {"notes": ["The parameters are for atoms at rest. Velocities are for the γ ray of 73 keV. The splitting has the sign of eQVzz, for the ground level's tabulated quadrupole moment Q of +751 mb (Stone, IAEA, INDC(NDS)-0833, 2021).", "By Löwdin's projections in the DFT code, Ir's d orbitals hold 7.73 electrons, and dxy + dx²−y² − (dxz + dyz)/2 − dz² is −0.03, with z along the axis of Vzz. These counts move charge from anions to cations, so they compare only between sites with like neighbours, and to about 0.03 electron. A positive imbalance makes Vzz more positive, but uneven p orbitals, which aren't counted, often outweigh it.", "The isomer shift is against Ir metal, from the density at the nucleus by a straight line that is fitted to the measured shifts of 7 sites. So few sites make the known error itself unsure, and five of them are complex ions, which we calculated in salts of our own choice."]}, "run_times": {"this_property": ["r²SCAN+rVV10 single point with electric field gradients (6 atoms, 3,840 k-points): 2.2 min on 4 vCPUs (Intel Xeon).", "r²SCAN+rVV10 single point with electric field gradients on a coarser k-mesh as a check (6 atoms, 1,728 k-points): 91 s on 4 vCPUs (Intel Xeon).", "r²SCAN+rVV10 single point (6 atoms, 784 k-points): 7 s on 16 vCPUs (AMD EPYC).", "Together these used 17 vCPU-minutes."]}}